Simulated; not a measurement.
{"material": "Pm-3m Ti₃InN(110) on Fd-3m Bi₂Ru₂O₇(110)", "family": "joints between two conductors", "design": {"substrate": "Bi2Ru2O7", "film": "Ti3InN", "fit": 1}, "method": "One abrupt interface between two stoichiometric slabs in vacuum, at 0 K, with the film strained to the substrate. Indices are on the axes of each space group's standard setting. Each crystal was relaxed beforehand in r²SCAN+rVV10 in VASP. The learned potential PET-MAD ranked its faces and endings, and with D3 chose the arrangement, and but for magnetic metals and some other magnets set the film's thinning and inner displacements and each slab's far face, which DFT holds as they are. r²SCAN+rVV10 in our DFT code (PAW, 480 eV, dipole correction) relaxed up to 6 Å on each side of the interface, and the same atoms of each slab alone, for up to three pairs of endings. The values are those of the pair with the highest work of separation less the cost of its two cuts, which is the potential's. That pair's bare substrate is then looked up in a table, made once beforehand, of the slabs that this library's calculations relaxed for the same cut of that face. The lowest in the same cell and on the same k-mesh is taken, unless one on another mesh, or in a smaller cell that tiles this one, is clearly lower. Any with more paired anions is passed over. The table's slab is run as it stands, in this cell and on this k-mesh, and here it's 0.17 J/m² lower than the search's own. So the work of separation, the substrate's bare levels and the contact potential are that slab's. The bare film is the search's own, and may not be its lowest.", "check_against_measurements": {"summary": "The works were compared with published values for 30 pairs. The 6 pairs of solid elements, whose values rest on estimated surface energies, were 0.27 J/m² off (root mean square), but the 24 of a metal on a carbide, nitride or boride, mostly measured as liquid drops and then raised by 28% (the median by which the solid metals' calculated surface energies exceed their liquids' measured surface tensions), were 1.3 J/m² too high on average, and their differences hardly beat predicting none (1.15 against 1.26 J/m²). The work functions of 41 faces, nearly all of elements, were 0.31 eV off, and 0.11 eV too low on average. Works between other compounds, and the distance, are unchecked. About a fifth of the library was added after this comparison: most of its magnets, ordered alloys and semimetals, every crystal of over 24 atoms, and those with Pr, Nd or a noble gas.", "properties": {"work of separation": {"bar": "missed, with an error in a change of 1.18 J/m², against a bar of 0.45 and 1.44 for predicting no change", "least_change_taken_as_resolved": "1.45 J/m²"}, "contact potential": {"bar": "missed, with an error in a change of 0.41 eV, against a bar of 0.30 and 0.82 for predicting no change", "least_change_taken_as_resolved": "0.45 eV"}}}, "warnings": ["Nothing tests how far the two crystals would react in time, or whether this interface could be grown. Other faces, endings or oxygen contents can give very different values."], "caution": "Some of these results are doubtful; see the notes after them.", "substrate": {"formula": "Bi2Ru2O7", "space_group": "Fd-3m", "lattice_lengths_A": [10.266, 10.266, 10.266], "face": "(110)", "cells_in_the_ending": 1, "outer_planes_before_relaxing": "Bi₂Ru₂O₆, O₄ at 1.5 Å, Bi₂Ru₂ at 1.8 Å, O₄ at 2.2 Å", "on_the_relaxed_bare_face": "each element's outermost atom lies at a depth of 0.0 Å for Bi, 0.6 Å for O and 1.5 Å for Ru", "bare_work_function_eV": 4.52}, "film": {"formula": "Ti3InN", "space_group": "Pm-3m", "lattice_lengths_A": [4.179, 4.179, 4.179], "face": "(110)", "cells_in_the_ending": 1, "outer_planes_before_relaxing": "Ti₂, TiInN at 1.5 Å, Ti₂ at 3.0 Å", "on_the_relaxed_bare_face": "each element's outermost atom lies at a depth of 0.0 Å for Ti, 1.2 Å for In and 1.5 Å for N", "note": "The lattice lengths are the unstrained crystal's, and the bare levels the strained film's.", "bare_work_function_eV": 3.49}, "fit": "3 cells of Ti₃InN(110) on 1 of Bi₂Ru₂O₇(110), with [1-11] along [1-10], in 74.5 Å² and 148 atoms; the film is strained by +0.3% and +0.3% in the plane and −0.3% along its normal", "values": {"work_of_separation_J_per_m2": 5.32, "shortest_distance_across_A": 1.84, "contact_potential_eV": -1.03}, "standard_errors": {}, "definitions": {"work_of_separation_J_per_m2": "The energy to part the interface into two relaxed slabs, with the film still strained.", "shortest_distance_across_A": "The shortest distance between an atom of the substrate and one of the film.", "contact_potential_eV": "The film's work function less the substrate's, on the bare faces that join."}, "search": ["the learned potential PET-MAD, with D3's dispersion, relaxed 80 placings of 9 pairs of endings, and has a work of separation of 5.51 J/m² for this one, against its own bare slabs", "Bi₂Ru₂O₇ ends, before relaxing and in one cell of its face, in Bi₂Ru₂O₆, O₄ at 1.5 Å, Bi₂Ru₂ at 1.8 Å, O₄ at 2.2 Å", "Ti₃InN ends, before relaxing and in one cell of its face, in Ti₂, TiInN at 1.5 Å, Ti₂ at 3.0 Å"], "other_endings": ["with Bi₂Ru₂O₇ ending in O₄, Bi₂Ru₂ at 0.3 Å, O₄ at 0.7 Å, Bi₂Ru₂O₆ at 2.2 Å, the search's own cells rank 0.24 J/m² behind in the same DFT, and that pair was taken no further", "with Bi₂Ru₂O₇ ending in O₂, BiRu at 0.3 Å, O₂ at 0.7 Å, Bi₂Ru₂O₆ at 2.2 Å (the cut goes through a plane of O₄, and leaves it partly filled, with O₂), the search's own cells rank 0.35 J/m² behind in the same DFT, and that pair was taken no further"], "bonding": "shortest distance across 1.84 Å (Ti–O, the film's atom first); contacts within 1.17 times their covalent radii and 0.7 Å of both atoms' shortest: Ti–O 20.1 per nm² at 1.84–2.25 Å, Ti–Ru 6.7 per nm² at 2.36–2.92 Å, Ti–Bi 1.3 per nm² at 2.67 Å", "structure": {"cell_A": [[7.259, 0.0, 0.0], [0.0, 10.266, 0.0], [0.0, 0.0, 38.4]], "symbols": "O O O O Bi Bi Ru Ru O O O O Bi Bi Ru Ru O O O O O O O O O O Bi Bi Ru Ru O O O O Bi Bi Ru Ru O O O O O O O O O O Bi Bi Ru Ru O O O O Bi Bi Ru Ru O O O O O O O O O O Bi Bi Ru Ru O O O O Bi Bi Ru Ru O O O O O O Ti In N Ti Ti Ti In N Ti Ti Ti In N Ti Ti Ti In N Ti Ti Ti In N Ti Ti Ti In N Ti Ti Ti In N Ti Ti Ti In N Ti Ti Ti In N Ti Ti Ti In N Ti Ti Ti In N Ti Ti Ti In N Ti Ti", "substrate_atoms": 88, "positions_from_the_learned_potential_A": [[1.61, 10.03, 6.74], [2.4, 2.5, 6.66], [5.24, 2.8, 6.75], [6.04, 0.06, 6.66], [6.98, 4.22, 6.96], [3.35, 8.61, 6.95], [0.0, 9.0, 7.18], [3.63, 3.83, 7.18], [6.02, 7.74, 7.68], [5.11, 5.19, 7.44], [2.39, 5.09, 7.68], [1.48, 7.65, 7.44], [5.56, 1.26, 8.38], [1.93, 1.3, 8.38], [5.44, 6.48, 8.89], [1.81, 6.36, 8.89], [0.11, 2.75, 8.44], [3.75, 10.08, 8.44], [3.61, 7.34, 8.83], [7.24, 5.49, 8.84], [3.69, 2.96, 8.88], [0.06, 9.87, 8.87], [5.03, 5.23, 10.31], [5.71, 7.77, 10.42], [1.4, 7.6, 10.31], [2.08, 5.06, 10.41], [3.78, 9.09, 10.62], [0.15, 3.75, 10.62], [3.66, 3.82, 10.69], [0.03, 9.01, 10.69], [2.13, 2.62, 11.04], [1.39, 10.25, 11.14], [5.76, 10.22, 11.03], [5.02, 2.59, 11.14], [1.81, 6.42, 12.45], [5.44, 6.42, 12.45], [1.81, 1.28, 12.45], [5.44, 1.28, 12.45], [3.63, 7.7, 12.45], [0.0, 5.13, 12.45], [0.0, 2.09, 12.45], [3.63, 0.47, 12.45], [0.0, 8.17, 12.45], [3.63, 4.66, 12.45], [1.48, 0.0, 13.93], [2.15, 2.57, 13.93], [5.11, 2.57, 13.93], [5.78, 0.0, 13.93], [0.0, 3.85, 14.26], [3.63, 8.98, 14.26], [0.0, 8.98, 14.26], [3.63, 3.85, 14.26], [5.78, 7.7, 14.6], [5.11, 5.13, 14.6], [2.15, 5.13, 14.6], [1.48, 7.7, 14.6], [5.42, 1.45, 16.32], [1.8, 1.28, 15.84], [5.41, 6.42, 16.0], [1.84, 6.44, 16.01], [0.13, 2.76, 16.41], [3.64, 0.03, 16.23], [3.63, 7.27, 16.03], [0.01, 5.57, 16.06], [3.55, 3.0, 16.19], [0.04, 9.77, 16.12], [5.17, 5.04, 17.44], [5.73, 7.64, 17.57], [1.28, 7.59, 17.42], [2.24, 5.19, 17.54], [3.79, 9.0, 17.94], [0.09, 4.28, 17.87], [3.73, 3.81, 18.04], [7.22, 8.93, 17.87], [2.1, 3.06, 18.99], [1.42, 9.97, 18.49], [5.75, 10.19, 18.26], [5.16, 2.47, 18.31], [2.39, 6.7, 19.34], [5.38, 6.29, 19.43], [1.7, 1.26, 19.54], [5.39, 1.14, 20.03], [3.9, 8.53, 20.83], [0.52, 4.62, 21.01], [7.09, 2.21, 20.03], [3.55, 0.49, 19.5], [6.96, 8.13, 20.14], [4.31, 4.17, 20.14], [0.57, 9.53, 31.74], [5.42, 0.97, 31.61], [1.79, 0.98, 31.5], [0.53, 1.86, 30.28], [3.04, 0.08, 30.29], [5.41, 0.97, 28.76], [0.58, 9.53, 28.74], [6.62, 2.68, 28.75], [3.01, 0.11, 27.27], [0.57, 1.84, 27.28], [0.56, 9.51, 25.87], [5.4, 0.97, 25.81], [1.8, 0.95, 25.85], [0.53, 1.79, 24.45], [2.94, 0.11, 24.34], [5.41, 1.09, 22.82], [0.7, 9.4, 22.95], [6.67, 2.7, 22.87], [3.23, 0.12, 21.31], [0.63, 1.53, 21.63], [2.99, 2.68, 31.74], [0.58, 4.39, 31.61], [4.21, 4.4, 31.5], [2.95, 5.29, 30.28], [5.46, 3.51, 30.29], [0.58, 4.39, 28.76], [3.0, 2.69, 28.74], [1.78, 6.11, 28.75], [5.43, 3.53, 27.27], [2.99, 5.26, 27.28], [2.98, 2.69, 25.81], [0.59, 4.4, 25.82], [4.19, 4.39, 25.8], [3.08, 5.27, 24.25], [5.42, 3.58, 24.32], [0.71, 4.32, 22.94], [3.0, 2.64, 22.95], [1.86, 6.18, 22.9], [5.87, 3.46, 21.09], [2.43, 4.01, 20.54], [5.41, 6.11, 31.74], [3.0, 7.81, 31.61], [6.63, 7.83, 31.5], [5.37, 8.71, 30.28], [0.62, 6.93, 30.29], [3.0, 7.82, 28.76], [5.42, 6.11, 28.74], [4.2, 9.53, 28.75], [0.59, 6.95, 27.27], [5.41, 8.68, 27.28], [5.42, 6.08, 25.84], [3.02, 7.82, 25.78], [6.61, 7.8, 25.82], [5.48, 8.64, 24.3], [0.61, 6.96, 24.38], [3.15, 7.79, 22.51], [5.47, 6.09, 22.9], [4.31, 9.62, 22.98], [0.58, 6.67, 21.36], [5.72, 9.12, 21.16]], "relaxed_positions_A": [[1.61, 10.03, 6.74], [2.4, 2.5, 6.66], [5.24, 2.8, 6.75], [6.04, 0.06, 6.66], [6.98, 4.22, 6.96], [3.35, 8.61, 6.95], [0.0, 9.0, 7.18], [3.63, 3.83, 7.18], [6.02, 7.74, 7.68], [5.11, 5.19, 7.44], [2.39, 5.09, 7.68], [1.48, 7.65, 7.44], [5.56, 1.26, 8.38], [1.93, 1.3, 8.38], [5.44, 6.48, 8.89], [1.81, 6.36, 8.89], [0.11, 2.75, 8.44], [3.75, 10.08, 8.44], [3.61, 7.34, 8.83], [7.24, 5.49, 8.84], [3.69, 2.96, 8.88], [0.06, 9.87, 8.87], [5.03, 5.23, 10.31], [5.71, 7.77, 10.42], [1.4, 7.6, 10.31], [2.08, 5.06, 10.41], [3.78, 9.09, 10.62], [0.15, 3.75, 10.62], [3.66, 3.82, 10.69], [0.03, 9.01, 10.69], [2.13, 2.62, 11.04], [1.39, 10.25, 11.14], [5.76, 10.22, 11.03], [5.02, 2.59, 11.14], [1.81, 6.42, 12.45], [5.44, 6.42, 12.45], [1.81, 1.28, 12.45], [5.44, 1.28, 12.45], [3.63, 7.7, 12.45], [0.0, 5.13, 12.45], [0.0, 2.09, 12.45], [3.63, 0.47, 12.45], [0.0, 8.17, 12.45], [3.63, 4.66, 12.45], [1.48, 0.0, 13.93], [2.15, 2.57, 13.93], [5.11, 2.57, 13.93], [5.78, 0.0, 13.93], [0.0, 3.85, 14.26], [3.63, 8.98, 14.26], [0.0, 8.98, 14.26], [3.63, 3.85, 14.26], [5.78, 7.7, 14.6], [5.11, 5.13, 14.6], [2.15, 5.13, 14.6], [1.48, 7.7, 14.6], [5.48, 1.38, 16.35], [1.82, 1.29, 15.86], [5.4, 6.42, 16.01], [1.83, 6.44, 16.02], [0.15, 2.74, 16.42], [3.65, 0.02, 16.23], [3.62, 7.25, 16.02], [0.01, 5.58, 16.07], [3.54, 3.02, 16.15], [-0.03, 9.76, 16.12], [5.15, 5.05, 17.44], [5.73, 7.63, 17.59], [1.32, 7.68, 17.37], [2.22, 5.15, 17.48], [3.7, 9.0, 17.94], [0.1, 4.29, 17.87], [3.73, 3.79, 18.0], [7.21, 8.93, 17.89], [2.09, 3.09, 19.0], [1.39, 10.08, 18.39], [5.73, 10.18, 18.28], [5.14, 2.47, 18.29], [2.38, 6.68, 19.43], [5.39, 6.27, 19.46], [1.69, 1.28, 19.59], [5.34, 1.13, 20.06], [3.88, 8.57, 20.82], [0.55, 4.59, 21.13], [7.05, 2.19, 20.1], [3.53, 0.52, 19.46], [6.89, 8.08, 20.19], [4.33, 4.14, 20.22], [0.61, 9.47, 31.84], [5.46, 0.91, 31.71], [1.83, 0.92, 31.59], [0.57, 1.81, 30.37], [3.08, 0.03, 30.38], [5.46, 0.91, 28.85], [0.62, 9.48, 28.83], [6.66, 2.63, 28.84], [3.05, 0.05, 27.36], [0.61, 1.78, 27.37], [0.6, 9.47, 25.92], [5.43, 0.92, 25.9], [1.85, 0.9, 25.9], [0.52, 1.78, 24.55], [2.96, 0.02, 24.36], [5.43, 1.04, 22.98], [0.71, 9.35, 22.98], [6.74, 2.66, 22.93], [3.28, 0.15, 21.31], [0.61, 1.48, 21.68], [3.03, 2.63, 31.84], [0.62, 4.33, 31.71], [4.25, 4.35, 31.59], [2.99, 5.23, 30.37], [5.5, 3.45, 30.38], [0.62, 4.34, 28.85], [3.04, 2.63, 28.83], [1.83, 6.05, 28.84], [5.47, 3.47, 27.36], [3.03, 5.2, 27.37], [3.02, 2.64, 25.87], [0.63, 4.36, 25.91], [4.23, 4.36, 25.87], [3.11, 5.26, 24.31], [5.44, 3.55, 24.37], [0.73, 4.34, 23.06], [3.03, 2.61, 22.97], [1.9, 6.16, 22.93], [5.89, 3.42, 21.2], [2.45, 4.0, 20.56], [5.45, 6.05, 31.84], [3.04, 7.76, 31.71], [6.67, 7.77, 31.59], [5.41, 8.65, 30.37], [0.66, 6.87, 30.38], [3.04, 7.76, 28.85], [5.46, 6.05, 28.83], [4.24, 9.47, 28.84], [0.63, 6.9, 27.36], [5.45, 8.62, 27.37], [5.47, 6.05, 25.9], [3.05, 7.77, 25.85], [6.67, 7.77, 25.9], [5.46, 8.55, 24.38], [0.66, 6.91, 24.45], [3.14, 7.74, 22.49], [5.47, 6.04, 22.92], [4.37, 9.56, 23.0], [0.58, 6.63, 21.4], [5.72, 9.12, 21.22]], "largest_force_eV_per_A": 0.071}, "notes_on_the_results": {"warnings": ["The joined cell has rearranged, moving an atom of O in Bi₂Ru₂O₇ by 1.6 Å and an atom of Ti in Ti₃InN by 1.6 Å, and another search could end elsewhere.", "The crystals have begun to react or mix, and the values include that. These atoms have lost at least half of their shortest bonds to their own crystal, and are bonded to the other: 1 Bi of Bi₂Ru₂O₇ (from O to Ti), 2 O of Bi₂Ru₂O₇ (from Bi to Ti) and 1 Ti of Ti₃InN (from N to O).", "The method joins the film to the table's slab again only where under 0.5 J/m² of work is left, so this joined cell is the search's own, and may not be the lowest. A lower one would have a higher work, and could have another line-up and dipole.", "The comparison with measurements had each search's own bare slabs and joined cell, so it doesn't test a work that is found this way."]}, "run_times": ["structure search with the learned potential PET-MAD and D3 (148 atoms): 918 s on 16 vCPUs (AMD EPYC).", "r²SCAN+rVV10 relaxation of a slab in our DFT code, 8 runs (60 to 148 atoms): 40 to 1,130 s each on 16 vCPUs (AMD EPYC, Intel Xeon).", "r²SCAN+rVV10 single point of a slab in our DFT code, 3 runs (148 atoms): 211 to 477 s each on 60 vCPUs (AMD EPYC).", "r²SCAN+rVV10 single point of a slab in our DFT code, 4 runs (60 to 88 atoms): 33 to 300 s each on 16 vCPUs (AMD EPYC, Intel Xeon).", "r²SCAN+rVV10 single point of the table's slab in our DFT code (88 atoms): 202 s on 16 vCPUs (Intel Xeon)."]}